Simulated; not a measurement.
{"formula": "Ca(BF4)2", "space_group": "C2/c", "property": "relaxed structure and formation energy", "method": {"name": "r²SCAN", "program": "dft", "known_error": "On oxides and halides in our tests, it missed measured formation enthalpies by 0.07 eV per atom and volumes by 1% on average. Its competing phases and elements may have used any of our builds. Put on one zero, their energies agreed within 0.13 meV per atom in nine of ten, but about one magnetic run in fifty ended in another state."}, "notes": ["A learned potential took the relaxation's first steps, and DFT finished it. No distortion of lower symmetry was looked for, except any that an order of spins or orbitals brings, so the crystal may be unstable against one.", "The hull is built from a list of measured and predicted phases of these elements, in the same method. Most of those were relaxed by a learned potential and then loosely by DFT, which in a few left the potential's cell as it was.", "A label such as F1 counts that element's sites, in the structure's order.", "The formation energy is relative to fcc Ca, α-rhombohedral B and F₂ molecules.", "The gap of a halide in r²SCAN is typically 25 to 35% too narrow, by our tests."], "caution": "Some of these results are doubtful; see the notes after them.", "structure": {"cell": {"a": 11.176, "b": 7.269, "c": 10.229, "beta": 125.52}, "sites": [["Ca", "4e", 0, 0.144, 0.25], ["B", "8f", 0.1959, 0.0769, 0.6029], ["F", "8f", 0.1171, 0.2389, 0.5256], ["F", "8f", 0.145, 0.003, 0.1864], ["F", "8f", 0.1712, 0.0408, 0.981], ["F", "8f", 0.1545, 0.3829, 0.2894]], "relaxed_in": "r²SCAN", "before_relaxation": {"source": "a calculated one from the Alexandria database", "space_group": "C2/c", "cell": {"a": 11.228, "b": 6.806, "c": 10.011, "beta": 122.86}, "sites": [["Ca", "4e", 0, 0.1848, 0.25], ["B", "8f", 0.196, 0.0299, 0.584], ["F", "8f", 0.1334, 0.22, 0.5406], ["F", "8f", 0.1467, 0.0748, 0.1668], ["F", "8f", 0.1534, 0.0673, 0.9394], ["F", "8f", 0.1546, 0.4528, 0.3174]]}}, "values": {"formation_energy_eV_per_atom": -3.427, "energy_above_hull_meV_per_atom": 34, "cohesive_energy_eV_per_atom": 5.38, "band_gap_eV": 9.41, "gap_is_direct": false, "least_direct_gap_eV": 9.42, "density_g_per_cm3": 2.1, "volume_Å3_per_atom": 15.37, "magnetic_order": "none", "dimensions_of_bonding": 3, "is_polar": false, "nearest_neighbours_Å": {"B–F": 1.4, "Ca–F": 2.31}, "neighbours": {"Ca": "8 F (4 at 2.31, 2 at 2.41 and 2 at 2.42 Å)", "B": "4 F (3 at 1.40 and 1 at 1.41 Å)", "F1": "1 B at 1.41 Å and 1 Ca at 2.42 Å", "F2": "1 B at 1.40 Å and 1 Ca at 2.31 Å", "F3": "1 B at 1.40 Å and 1 Ca at 2.41 Å", "F4": "1 B at 1.40 Å and 1 Ca at 2.31 Å"}, "lowest_mixture_of_other_formulas": [{"formula": "BF3", "space_group": "P2_1/c", "share_of_atoms": 0.727, "formation_energy_eV_per_atom": -2.998, "structure_is_from": "the Materials Project"}, {"formula": "CaF2", "space_group": "Fm-3m", "share_of_atoms": 0.273, "formation_energy_eV_per_atom": -4.245, "structure_is_from": "the Materials Project"}], "energy_above_that_mixture_meV_per_atom": -89}, "measured": ["Measured on CaB2F8 (Pbca): volume 12.56 Å³/atom (diffraction)."], "notes_on_the_results": {"notes": ["The crystal's relaxation moved far from the starting structure.", "Through its 8 F, Ca shares edges with 2 B, and corners with 4 B. Through its 4 F, B shares an edge with 1 Ca, and corners with 2 Ca.", "The crystal lies 34 meV per atom above another structure of this formula, in space group Pbca. That structure has a formation energy of −3.461 eV per atom and 12.3 Å³ per atom, and is listed with 88 atoms in its primitive cell. On its own mesh of k-points, that structure's gap is 9.4 eV in r²SCAN. The Materials Project or the COD lists a sample in that space group.", "No moments survive from a start with parallel spins.", "The band gap is indirect, from a point near k = (0.2, 0.02, 0.09) to Γ. At their nearest, the two edges' k-points lie 0.19 Å⁻¹ apart. The least direct gap lies at Γ. Here k is in the reciprocal axes of the conventional cell."]}, "run_times": {"relaxation_and_ground_state": ["The learned potential PET-MAD, first guess at the structure, which DFT may not use (22 atoms): 17 s on 4 vCPUs (AMD EPYC).", "r²SCAN single point (22 atoms, 36 k-points, spin-polarised): 18 s on 4 vCPUs (AMD EPYC).", "r²SCAN single point (22 atoms, 120 k-points): 9 s on 16 vCPUs (AMD EPYC).", "r²SCAN relaxation, 2 runs (22 atoms, 36 k-points): 6 s (2 steps) and 14 s (11 steps) on 16 vCPUs (AMD EPYC).", "r²SCAN single point with band energies, 2 runs (22 atoms, 36 k-points): 9 s (bands at 38 k-points) and 13 s (bands at 92 k-points) on 16 vCPUs (AMD EPYC).", "Together these used 16 vCPU-minutes."]}}